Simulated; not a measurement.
{"material": "β-Ga₂O₃/β-Al₁.₂₅Ga₀.₇₅O₃ on β-Al₀.₅Ga₁.₅O₃(001)", "family": "junctions of β-Ga₂O₃'s alloys", "design": {"substrate": "beta-Al0.5Ga1.5O3", "face": "001", "first": "beta-Ga2O3", "second": "beta-Al1.25Ga0.75O3"}, "junction": "β-Ga₂O₃/β-Al₁.₂₅Ga₀.₇₅O₃ on β-Al₀.₅Ga₁.₅O₃(001)", "structure": "β-gallia", "substrate": "β-Al₀.₅Ga₁.₅O₃", "face": "(001)", "method": {"program": "dft", "version": "0.2.0 for most permittivities and relaxations of superlattices", "settings": "PAW at 520 eV. Each layer is relaxed in r²SCAN as a strained bulk crystal. Its band edges are those of a dielectric-dependent hybrid, which is PBE0 with its share of exact exchange set once to the inverse of the layer's electronic permittivity in r²SCAN. r²SCAN adds the shifts from a finer k-mesh and from spin–orbit coupling. The potentials at the atoms of an r²SCAN superlattice line up the two layers, whose middles are held while the interfaces relax, and the barriers are the mean of its two interfaces'."}, "check_against_measurements": {"summary": "The barrier for electrons was compared with 10 measured junctions of β-(Al,Ga)₂O₃ on β-Ga₂O₃ (Bhuiyan et al., 2020, 2021 and 2023; Wakabayashi et al., 2018), each a valence offset from photoemission plus measured gaps, with up to 52% Al, which was rounded to eighths. Its mean error was 0.07 eV in a value and 0.12 eV in a change between two junctions, but nine of the ten come from one laboratory and are uncertain by 0.15 to 0.2 eV, and four are on (100), which isn't offered here since its calculated value depends by up to 0.2 eV on where the alloy's cell is cut. The barrier for holes, on which the type of alignment rests, failed its check, and the face's effect, alloys with In or more Al, other substrates and the gaps are unchecked.", "properties": {"barrier for electrons": {"bar": "met", "least_change_taken_as_resolved": "0.2 eV"}}, "failed": {"barrier for holes": "an error in a change of 0.133 eV, against a bar of 0.06 and 0.125 for predicting no change"}}, "warnings": "An alloy is one small ordered cell, the interfaces are undoped, and the atoms don't vibrate. Whether a layer could be grown, or would relax its strain, separate or take another structure, is untested.", "definitions": "The barrier for electrons is the second layer's conduction edge less the first's, and that for holes is the first's valence edge less the second's. Of the four methods, the last is the result, and the only one that the check against measurements speaks of. The substrate only sets the lattice in the plane. Strain is positive under tension, against a lattice that in an alloy is interpolated linearly between calculated ones.", "barriers_from_the_first_layer_into_the_second_eV": {"r²SCAN": {"electrons": 1.038, "holes": -0.129}, "HSE06": {"electrons": 0.977, "holes": -0.083}, "dielectric-dependent hybrid": {"electrons": 1.14, "holes": 0.205}, "that hybrid with spin–orbit coupling": {"electrons": 1.14, "holes": 0.205}}, "calculated_alignment": "straddling (type I)", "layers": [{"material": "β-Ga₂O₃", "is_an_ordered_model_of_an_alloy": false, "strains_along_the_cell_vectors_in_the_plane_percent": [-0.91, -1.05], "principal_strains_in_the_plane_percent": [-1.05, -0.91], "strain_along_the_growth_percent": 0.63, "mean_bonds_A": {"Ga–O": 1.989, "Ga–O in tetrahedra": 1.839}, "electronic_permittivity_r2scan": 3.76, "share_of_exact_exchange": 0.266, "orbitals_of_the_edges_r2scan": {"valence": {"O 2p": 0.986, "Ga 3d": 0.007}, "conduction": {"O 2s": 0.321, "O 2p": 0.009, "Ga 4s": 0.654, "Ga 4p": 0.015}}, "gap_eV": {"r²SCAN": 3.12, "HSE06": 4.268, "dielectric-dependent hybrid": 5.15, "that hybrid with spin–orbit coupling": 5.15}, "structure_before_relaxing_A": {"symbols": ["O", "O", "O", "O", "O", "O", "O", "O", "O", "O", "O", "O", "Ga", "Ga", "Ga", "Ga", "Ga", "Ga", "Ga", "Ga"], "cell": [[12.142, 0.0, 0.0], [0.0, 3.007, 0.0], [-1.394873, 0.0, 5.67463]], "positions": [[1.849994, 0.0, 0.624209], [7.920994, 1.5035, 0.624209], [5.66395, 0.0, 1.45838], [11.73495, 1.5035, 1.45838], [9.431875, 0.0, 2.479813], [3.360875, 1.5035, 2.479813], [1.315253, 0.0, 3.194816], [7.386253, 1.5035, 3.194816], [5.083177, 0.0, 4.21625], [-0.987823, 1.5035, 4.21625], [8.897133, 0.0, 5.05042], [2.826133, 1.5035, 5.05042], [7.57573, 0.0, 1.781834], [1.50473, 1.5035, 1.781834], [3.171397, 0.0, 3.892796], [9.242397, 1.5035, 3.892796], [10.763271, 0.0, 1.163299], [4.692271, 1.5035, 1.163299], [-0.016144, 0.0, 4.51133], [6.054856, 1.5035, 4.51133]]}, "structure_after_relaxing_A": {"symbols": ["O", "O", "O", "O", "O", "O", "O", "O", "O", "O", "O", "O", "Ga", "Ga", "Ga", "Ga", "Ga", "Ga", "Ga", "Ga"], "cell": [[12.142, 0.0, 0.0], [0.0, 3.007, 0.0], [-1.383203, 0.0, 5.676808]], "positions": [[1.869191, 0.0, 0.626473], [7.940191, 1.5035, 0.626473], [5.665795, -0.0, 1.442296], [11.736795, 1.5035, 1.442296], [9.440105, 0.0, 2.485892], [3.369105, 1.5035, 2.485892], [1.318692, -0.0, 3.190916], [7.389692, 1.5035, 3.190916], [5.093002, 0.0, 4.234512], [-0.977998, 1.5035, 4.234512], [8.889607, -0.0, 5.050335], [2.818607, 1.5035, 5.050335], [7.559335, -0.0, 1.791732], [1.488335, 1.5035, 1.791732], [3.199462, -0.0, 3.885076], [9.270462, 1.5035, 3.885076], [10.735177, -0.0, 1.147103], [4.664177, 1.5035, 1.147103], [0.023621, 0.0, 4.529705], [6.094621, 1.5035, 4.529705]]}}, {"material": "β-Al₁.₂₅Ga₀.₇₅O₃", "is_an_ordered_model_of_an_alloy": true, "strains_along_the_cell_vectors_in_the_plane_percent": [1.39, 1.66], "principal_strains_in_the_plane_percent": [1.39, 1.66], "strain_along_the_growth_percent": -0.87, "mean_bonds_A": {"Al–O": 1.946, "Al–O in tetrahedra": 1.792, "Ga–O in tetrahedra": 1.846}, "electronic_permittivity_r2scan": 3.26, "share_of_exact_exchange": 0.307, "orbitals_of_the_edges_r2scan": {"valence": {"O 2p": 0.98, "Al 3p": 0.006, "Ga 4p": 0.007}, "conduction": {"O 2s": 0.306, "O 2p": 0.062, "Al 3s": 0.244, "Ga 4s": 0.378, "Ga 4p": 0.005}}, "gap_eV": {"r²SCAN": 4.028, "HSE06": 5.162, "dielectric-dependent hybrid": 6.494, "that hybrid with spin–orbit coupling": 6.495}, "structure_before_relaxing_A": {"symbols": ["O", "O", "O", "O", "O", "O", "O", "O", "O", "O", "O", "O", "Al", "Al", "Al", "Al", "Al", "Ga", "Ga", "Ga"], "cell": [[12.142, 0.0, 0.0], [0.0, 3.007, 0.0], [-1.360173, 0.0, 5.472034]], "positions": [[1.853811, 0.0, 0.601924], [7.924811, 1.5035, 0.601924], [5.672868, 0.0, 1.406313], [11.743868, 1.5035, 1.406313], [9.447038, 0.0, 2.391279], [3.376038, 1.5035, 2.391279], [1.334789, 0.0, 3.080755], [7.405789, 1.5035, 3.080755], [5.10896, 0.0, 4.065721], [-0.96204, 1.5035, 4.065721], [8.928016, 0.0, 4.87011], [2.857016, 1.5035, 4.87011], [7.586626, 0.0, 1.718219], [1.515626, 1.5035, 1.718219], [3.195201, 0.0, 3.753815], [9.266201, 1.5035, 3.753815], [10.770385, 0.0, 1.121767], [4.699385, 1.5035, 1.121767], [0.011443, 0.0, 4.350267], [6.082443, 1.5035, 4.350267]]}, "structure_after_relaxing_A": {"symbols": ["O", "O", "O", "O", "O", "O", "O", "O", "O", "O", "O", "O", "Al", "Al", "Al", "Al", "Al", "Ga", "Ga", "Ga"], "cell": [[12.142, 0.0, 0.0], [0.0, 3.007, 0.0], [-1.41791, 0.0, 5.474166]], "positions": [[1.764312, 0.0, 0.644008], [7.881996, 1.5035, 0.628169], [5.739403, 0.0, 1.435632], [11.715405, 1.5035, 1.412618], [9.43082, -0.0, 2.354712], [3.30059, 1.5035, 2.380785], [1.32056, 0.0, 3.08134], [7.437887, 1.5035, 3.096293], [4.997924, -0.0, 4.035006], [-1.061762, 1.5035, 4.038625], [8.9692, 0.0, 4.887268], [2.842135, 1.5035, 4.839169], [7.599171, 0.0, 1.731371], [1.450652, 1.5035, 1.733895], [3.150547, -0.0, 3.730602], [9.244463, 1.5035, 3.760312], [10.782703, 0.0, 1.138993], [4.710696, 1.5035, 1.139742], [-0.058073, -0.0, 4.342906], [6.022271, 1.5035, 4.330218]]}}], "superlattice": {"thicknesses_A": {"β-Al₁.₂₅Ga₀.₇₅O₃": 13.7, "β-Ga₂O₃": 14.2}, "atoms_held": [1, 4, 7, 10, 13, 16, 19, 21, 23, 25, 26, 28, 31, 34, 37, 39, 41, 44, 46, 48, 51, 53, 54, 56, 58, 60, 63, 66, 69, 72, 75, 78, 80, 82, 85, 88, 91, 93, 95, 98], "structure_before_relaxing_A": {"symbols": ["O", "O", "O", "O", "O", "O", "O", "O", "O", "O", "O", "O", "O", "O", "O", "O", "O", "O", "O", "O", "O", "O", "O", "O", "O", "O", "O", "O", "O", "O", "Al", "Al", "Al", "Al", "Al", "Al", "Al", "Al", "Al", "Al", "Al", "Al", "Al", "Ga", "Ga", "Ga", "Ga", "Ga", "Ga", "Ga", "O", "O", "O", "O", "O", "O", "O", "O", "O", "O", "O", "O", "O", "O", "O", "O", "O", "O", "O", "O", "O", "O", "O", "O", "O", "O", "O", "O", "O", "O", "Ga", "Ga", "Ga", "Ga", "Ga", "Ga", "Ga", "Ga", "Ga", "Ga", "Ga", "Ga", "Ga", "Ga", "Ga", "Ga", "Ga", "Ga", "Ga", "Ga"], "cell": [[12.142, 0.0, 0.0], [0.0, 3.007, 0.0], [5.139217, 0.0, 27.877435]], "positions": [[1.764312, 0.0, 0.644008], [12.488402, 0.0, 6.118174], [11.070492, 0.0, 11.59234], [7.881996, 1.5035, 0.628169], [6.464086, 1.5035, 6.102335], [5.046176, 1.5035, 11.576501], [5.739403, 0.0, 1.435632], [4.321493, 0.0, 6.909798], [2.903583, 0.0, 12.383964], [11.715405, 1.5035, 1.412618], [10.297495, 1.5035, 6.886784], [8.879585, 1.5035, 12.36095], [9.43082, 0.0, 2.354712], [8.01291, 0.0, 7.828878], [6.595, 0.0, 13.303044], [3.30059, 1.5035, 2.380785], [1.88268, 1.5035, 7.854951], [12.60677, 1.5035, 13.329117], [1.32056, 0.0, 3.08134], [12.04465, 0.0, 8.555506], [7.437887, 1.5035, 3.096293], [6.019977, 1.5035, 8.570459], [4.997924, 0.0, 4.035006], [3.580014, 0.0, 9.509172], [11.080238, 1.5035, 4.038625], [9.662328, 1.5035, 9.512791], [8.9692, 0.0, 4.887268], [7.55129, 0.0, 10.361434], [2.842135, 1.5035, 4.839169], [13.566225, 1.5035, 10.313335], [7.599171, 0.0, 1.731371], [6.181261, 0.0, 7.205537], [4.763351, 0.0, 12.679703], [1.450652, 1.5035, 1.733895], [12.174742, 1.5035, 7.208061], [10.756832, 1.5035, 12.682227], [3.150547, 0.0, 3.730602], [1.732637, 0.0, 9.204768], [9.244463, 1.5035, 3.760312], [7.826553, 1.5035, 9.234478], [10.782703, 0.0, 1.138993], [9.364793, 0.0, 6.613159], [7.946883, 0.0, 12.087325], [4.710696, 1.5035, 1.139742], [3.292786, 1.5035, 6.613908], [14.016876, 1.5035, 12.088074], [12.083927, 0.0, 4.342906], [10.666017, 0.0, 9.817072], [6.022271, 1.5035, 4.330218], [4.604361, 1.5035, 9.804384], [9.774814, 0.0, 17.150292], [8.391611, 0.0, 22.8271], [3.703814, 1.5035, 17.150292], [14.462611, 1.5035, 22.8271], [13.571418, 0.0, 17.966115], [12.188215, 0.0, 23.642923], [7.500418, 1.5035, 17.966115], [6.117215, 1.5035, 23.642923], [5.203728, 0.0, 19.009711], [15.962525, 0.0, 24.686519], [11.274728, 1.5035, 19.009711], [9.891525, 1.5035, 24.686519], [10.607518, 0.0, 14.037927], [9.224315, 0.0, 19.714735], [7.841112, 0.0, 25.391543], [4.536518, 1.5035, 14.037927], [15.295315, 1.5035, 19.714735], [13.912112, 1.5035, 25.391543], [14.381828, 0.0, 15.081523], [12.998625, 0.0, 20.758331], [11.615422, 0.0, 26.435139], [8.310828, 1.5035, 15.081523], [6.927625, 1.5035, 20.758331], [5.544422, 1.5035, 26.435139], [6.036433, 0.0, 15.897346], [4.65323, 0.0, 21.574154], [15.412027, 0.0, 27.250962], [12.107433, 1.5035, 15.897346], [10.72423, 1.5035, 21.574154], [9.341027, 1.5035, 27.250962], [15.464958, 0.0, 18.315551], [14.081755, 0.0, 23.992359], [9.393958, 1.5035, 18.315551], [8.010755, 1.5035, 23.992359], [12.488288, 0.0, 14.732087], [11.105085, 0.0, 20.408895], [9.721882, 0.0, 26.085703], [6.417288, 1.5035, 14.732087], [5.034085, 1.5035, 20.408895], [15.792882, 1.5035, 26.085703], [6.4988, 0.0, 17.670922], [5.115597, 0.0, 23.34773], [12.5698, 1.5035, 17.670922], [11.186597, 1.5035, 23.34773], [9.312447, 0.0, 15.376716], [7.929244, 0.0, 21.053524], [6.546041, 0.0, 26.730332], [3.241447, 1.5035, 15.376716], [14.000244, 1.5035, 21.053524], [12.617041, 1.5035, 26.730332]]}, "structure_after_relaxing_A": {"symbols": ["O", "O", "O", "O", "O", "O", "O", "O", "O", "O", "O", "O", "O", "O", "O", "O", "O", "O", "O", "O", "O", "O", "O", "O", "O", "O", "O", "O", "O", "O", "Al", "Al", "Al", "Al", "Al", "Al", "Al", "Al", "Al", "Al", "Al", "Al", "Al", "Ga", "Ga", "Ga", "Ga", "Ga", "Ga", "Ga", "O", "O", "O", "O", "O", "O", "O", "O", "O", "O", "O", "O", "O", "O", "O", "O", "O", "O", "O", "O", "O", "O", "O", "O", "O", "O", "O", "O", "O", "O", "Ga", "Ga", "Ga", "Ga", "Ga", "Ga", "Ga", "Ga", "Ga", "Ga", "Ga", "Ga", "Ga", "Ga", "Ga", "Ga", "Ga", "Ga", "Ga", "Ga"], "cell": [[12.142, 0.0, 0.0], [0.0, 3.007, 0.0], [5.139217, 0.0, 27.877435]], "positions": [[1.760549, -0.0, 0.625108], [12.488402, 0.0, 6.118174], [11.05694, -0.0, 11.604008], [7.886575, 1.5035, 0.627372], [6.464086, 1.5035, 6.102335], [5.028154, 1.5035, 11.576932], [5.740158, -0.0, 1.420802], [4.321493, 0.0, 6.909798], [2.881045, 0.0, 12.396036], [11.714279, 1.5035, 1.401293], [10.297495, 1.5035, 6.886784], [8.868129, 1.5035, 12.378882], [9.430876, -0.0, 2.360468], [8.01291, 0.0, 7.828878], [6.59453, 0.0, 13.27835], [3.298648, 1.5035, 2.377111], [1.88268, 1.5035, 7.854951], [12.604422, 1.5035, 13.327435], [1.317448, -0.0, 3.072813], [12.04465, 0.0, 8.555506], [7.435731, 1.5035, 3.093826], [6.019977, 1.5035, 8.570459], [4.997513, -0.0, 4.029579], [3.580014, 0.0, 9.509172], [11.080509, 1.5035, 4.036576], [9.662328, 1.5035, 9.512791], [8.9692, 0.0, 4.887268], [7.554076, 0.0, 10.360062], [2.842135, 1.5035, 4.839169], [13.562805, 1.5035, 10.312015], [7.601028, 0.0, 1.726199], [6.181261, 0.0, 7.205537], [4.735862, 0.0, 12.680646], [1.451186, 1.5035, 1.715444], [12.174742, 1.5035, 7.208061], [10.740284, 1.5035, 12.702632], [3.146579, -0.0, 3.7267], [1.732637, 0.0, 9.204768], [9.243339, 1.5035, 3.760349], [7.826553, 1.5035, 9.234478], [10.780396, -0.0, 1.145634], [9.364793, 0.0, 6.613159], [7.954277, 0.0, 12.082881], [4.709367, 1.5035, 1.138162], [3.292786, 1.5035, 6.613908], [14.009574, 1.5035, 12.087496], [12.083927, 0.0, 4.342906], [10.667953, -0.0, 9.823325], [6.022271, 1.5035, 4.330218], [4.60368, 1.5035, 9.802736], [9.782548, 0.0, 17.156024], [8.391611, 0.0, 22.8271], [3.708308, 1.5035, 17.146577], [14.462611, 1.5035, 22.8271], [13.571418, 0.0, 17.966115], [12.193706, -0.0, 23.643674], [7.500418, 1.5035, 17.966115], [6.121315, 1.5035, 23.628659], [5.203728, 0.0, 19.009711], [15.960753, -0.0, 24.692108], [11.274728, 1.5035, 19.009711], [9.88888, 1.5035, 24.681874], [10.586757, 0.0, 14.032782], [9.224315, 0.0, 19.714735], [7.844889, -0.0, 25.389882], [4.558019, 1.5035, 14.022423], [15.295315, 1.5035, 19.714735], [13.922821, 1.5035, 25.413344], [14.381612, 0.0, 15.089358], [12.998625, 0.0, 20.758331], [11.609311, -0.0, 26.413418], [8.306922, 1.5035, 15.104667], [6.927625, 1.5035, 20.758331], [5.548847, 1.5035, 26.388858], [6.043156, 0.0, 15.884927], [4.65323, 0.0, 21.574154], [15.473454, -0.0, 27.311725], [12.1001, 1.5035, 15.899183], [10.72423, 1.5035, 21.574154], [9.346002, 1.5035, 27.253084], [15.464958, 0.0, 18.315551], [14.092265, -0.0, 23.997537], [9.393958, 1.5035, 18.315551], [8.009584, 1.5035, 23.988454], [12.480868, 0.0, 14.735696], [11.105085, 0.0, 20.408895], [9.718834, -0.0, 26.079324], [6.425914, 1.5035, 14.718341], [5.034085, 1.5035, 20.408895], [15.792417, 1.5035, 26.116497], [6.497064, -0.0, 17.66568], [5.115597, 0.0, 23.34773], [12.570128, 1.5035, 17.673424], [11.186597, 1.5035, 23.34773], [9.31256, -0.0, 15.39064], [7.929244, 0.0, 21.053524], [6.533735, -0.0, 26.710532], [3.25752, 1.5035, 15.369034], [14.000244, 1.5035, 21.053524], [12.60361, 1.5035, 26.72617]]}}, "run_times": ["r²SCAN relaxation of a strained layer in the DFT code, 2 runs (20 atoms): 13 to 25 s each on 16 vCPUs (AMD EPYC).", "r²SCAN bands and permittivity of a strained layer in the DFT code, 2 runs (20 atoms): 75 to 109 s each on 16 vCPUs (AMD EPYC, Intel Xeon).", "r²SCAN, HSE06, dielectric-dependent hybrid and spin–orbit levels of a strained layer in the DFT code, 2 runs (20 atoms): 99 to 167 s each on 16 vCPUs (AMD EPYC, Intel Xeon).", "r²SCAN relaxation of the superlattice (100 atoms): 122 s on 16 vCPUs (AMD EPYC)."]}